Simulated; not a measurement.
{"formula": "Ho3CrB7", "space_group": "Cmcm", "property": "Bader charges", "method": {"name": "r²SCAN, with Bader's analysis of the density", "program": "our DFT code", "known_error": "In our tests on ten compounds of lanthanides with 4f in the core, our DFT code's charge on the lanthanide was 0.03 to 0.08 e higher than VASP's, and no other element's differed by more."}, "notes": ["Sites are numbered by element in the order of the structure's list, and are given only where an element's atoms differ by 0.05 e or more.", "A Bader charge is not an oxidation state: in a salt it's usually smaller, and in an alloy it also counts how the atoms share the space.", "Our own script averages the atoms' charges, and gives any maximum of the density on a bond between two like atoms of a non-metal or metalloid to those atoms.", "Electrons between the atoms, as in an electride, count as an atom's unless the density has a maximum there.", "The remaining notes are on the crystal's structure and ground state.", "Ho is calculated as trivalent, with its 4f electrons held in the core, so their moment and levels are left out. Its PAW file is pslibrary's, regenerated with an added f projector that was set by agreement with VASP.", "r²SCAN can give a metal moments that are too large, or that the real one lacks, and can choose the wrong order."], "values": {"mean_charges_e": {"Ho": 1.55, "Cr": 0.91, "B": -0.79}, "charges_of_unlike_sites_e": {"B1": -1.08, "B2": -0.84, "B3": -0.7, "B4": -0.7}, "mean_basin_volumes_Å3": {"Ho": 14.3, "Cr": 9.6, "B": 10.4}}, "structure": {"cell": {"a": 3.434, "b": 15.709, "c": 9.306}, "sites": [["Ho", "4c", 0, 0.2425, 0.25], ["Ho", "8f", 0, 0.1056, 0.5599], ["Cr", "4c", 0, 0.0532, 0.25], ["B", "4c", 0, 0.4581, 0.25], ["B", "8f", 0, 0.2731, 0.5329], ["B", "8f", 0, 0.3691, 0.651], ["B", "8f", 0, 0.4792, 0.5961]], "relaxed_in": "r²SCAN", "starting_structure": "a measured one from the Crystallography Open Database"}, "ground_state": {"method": "r²SCAN", "program": "our DFT code", "energy_above_hull_meV_per_atom": 0, "magnetic_order_without_4f_moments": "antiferromagnetic"}, "run_times": {"this_property": ["Our DFT code, r²SCAN single point with Bader charges (44 atoms, 216 k-points, spin-polarised): 2.8 min on 16 vCPUs (AMD EPYC)."]}}